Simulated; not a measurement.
{"formula": "Y2Co5GaB2", "space_group": "P4/mbm", "property": "orbital make-up of the electronic states", "method": {"name": "r²SCAN, with Löwdin's projections of the states", "program": "our DFT code", "known_error": "In our tests on 61 crystals, our DFT code and VASP agreed within 0.05 eV on a centre and 1 point on a share nine times in ten, but another choice of orbitals often changes a share by 10 to 60% of itself, and typically moves a centre by 0.1 eV, or by 0.3 for an early metal's d and 0.7 for a metal's p."}, "notes": ["Our DFT code projects the states on free atoms' orbitals, made orthogonal by Löwdin's method, and our own script averages over energy, so counts and shares are approximate.", "A shell's centre is the mean energy of the middle 80% of its filled states, over all its element's atoms, and its marks are the means around their 10% and 90% points. Its count includes its share of the bonds, so a formally empty shell has one too.", "Energies are from the Fermi level, and states are counted down to −12 eV, or −17 for Y 4d, Ga 4s, Ga 4p and B 2p. A shell may have gaps between its marks, so its centre is a mean and needn't be a level. Weight in a distant band can pull a mark far out, and the centre too.", "Densities of states are of both spins, and are converged to about 5%, except beside narrow peaks and in dips. Those at the Fermi level are averaged over about 0.1 eV, so beside a steep edge they take in its tail.", "The rest of the states lies in shells that aren't named, such as most elements' outer s, or in no orbital, as between the atoms. Most metals' empty p shells aren't projected on, so their neighbours' counts and shares take in part of that weight.", "The d shell of Y is wide enough to take in part of the neighbours' states, so its weight in the filled states and at the Fermi level can be too high.", "The remaining notes are on the crystal's structure and ground state.", "r²SCAN puts the magnetic metals Cr, Fe and Co too low in energy beside many of their compounds, so one that has been made can seem unstable, most of all where that element is among its competing phases.", "r²SCAN can give a metal moments that are too large, or that the real one lacks, and can choose the wrong order."], "caution": "The crystal's structure or ground state is in some doubt; see the notes after the results.", "structure": {"cell": {"a": 9.024, "c": 3.013}, "sites": [["Y", "4g", 0.1783, 0.6783, 0], ["Co", "2c", 0, 0.5, 0.5], ["Co", "8j", 0.0679, 0.2276, 0.5], ["Ga", "2a", 0, 0, 0], ["B", "4g", 0.3821, 0.8821, 0]], "relaxed_in": "r²SCAN", "starting_structure": "a calculated one from the Alexandria database"}, "values": {"filled_shells": {"Y 4d": {"electrons_per_atom": 2.4, "centre_eV": -2.81, "lower_mark_eV": -6.8, "upper_mark_eV": -0.7}, "Co 3d": {"electrons_per_atom": 7.9, "centre_eV": -1.87, "lower_mark_eV": -3.7, "upper_mark_eV": -0.8}, "Ga 4s": {"electrons_per_atom": 1.2, "centre_eV": -6.81, "lower_mark_eV": -8.6, "upper_mark_eV": -3.7}, "Ga 4p": {"electrons_per_atom": 2.5, "centre_eV": -2.98, "lower_mark_eV": -6.3, "upper_mark_eV": -1.0}, "B 2p": {"electrons_per_atom": 2.6, "centre_eV": -3.73, "lower_mark_eV": -5.8, "upper_mark_eV": -1.4}}, "states_at_the_fermi_level_per_eV_per_atom": 0.29, "mean_states_per_eV_per_atom_in_ranges_from_the_fermi_level": {"−1.5 to 0 eV": 1.31, "−0.3 to 0 eV": 0.35, "0 to 0.3 eV": 0.18, "0 to 1.5 eV": 0.47}, "shares_at_the_fermi_level_percent": {"Co 3d": 55, "Y 4d": 19, "B 2p": 9, "Ga 4p": 3, "the rest": 14}, "states_at_the_fermi_level_per_eV_per_atom_of_its_element": {"Y 4d": 0.27, "Co 3d": 0.32, "Ga 4s": 0.009, "Ga 4p": 0.081, "B 2p": 0.14}}, "ground_state": {"method": "r²SCAN", "program": "our DFT code", "energy_above_hull_meV_per_atom": 141, "magnetic_order": "ferrimagnetic", "kind_of_order_is_decided_in_this_method": false}, "notes_on_the_results": {"notes": ["Within 1.5 eV of the Fermi level the density of states, per eV and atom and averaged over about 0.1 eV, is highest (2.12) at −1.25 eV. It stays above half of that from −2.53 to −0.68 eV, which reaches beyond those 1.5 eV. Within 1.5 eV of the Fermi level it is lowest (0.16) at +0.20 eV.", "The remaining notes are on the crystal's structure and ground state.", "The magnetic order is undecided, since the lowest states are too close to rank with confidence."]}, "run_times": {"this_property": ["Our DFT code, r²SCAN single point with density of states (20 atoms, 192 k-points, 1,408-point k-mesh for the density of states, spin-polarised): 12 min on 16 vCPUs (Intel Xeon)."]}}